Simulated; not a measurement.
{"formula": "C5H8N2O2", "space_group": "Pnma", "property": "relaxed structure and formation energy", "method": {"name": "r²SCAN+rVV10", "program": "dft", "known_error": "On molecular and organic crystals with hydrogen in our tests, none with a Hubbard U, it put 14 formation energies 0.1 eV per atom below their measured enthalpies, and made volumes 5% too small, on average. Its competing phases and elements may have used any of our builds. Put on one zero, their energies agreed within 0.13 meV per atom in nine of ten, but about one magnetic run in fifty ended in another state."}, "notes": ["The hull is built from a list of measured and predicted phases of these elements, in the same method. Most of those were relaxed by a learned potential and then loosely by DFT, which in a few left the potential's cell as it was.", "The formation energy leaves out zero-point energy, which matters with so much hydrogen, and in our tests those of compounds rich in N–H bonds lay 0.06 to 0.19 eV per atom below their measured enthalpies.", "The cohesive energy is relative to free atoms, and not to free molecules.", "An organic compound can lie far above the hull and still keep, since its bonds change only over high barriers.", "The groups are judged by their atoms' distances, and leave out bonds to metals.", "A label such as C1 counts that element's sites, in the structure's order.", "The formation energy is relative to graphite, H₂ molecules, O₂ molecules and N₂ molecules.", "In a crystal of molecules, the gap in r²SCAN+rVV10 was typically 35 to 45% narrower than by G₀W₀ in our tests."], "values": {"formation_energy_eV_per_atom": -0.323, "energy_above_hull_meV_per_atom": 191, "cohesive_energy_eV_per_atom": 4.59, "band_gap_eV": 2.93, "gap_is_direct": false, "least_direct_gap_eV": 2.95, "density_g_per_cm3": 1.46, "volume_Å3_per_atom": 8.59, "magnetic_order": "none", "covalent_groups_of_non_metals_per_formula_unit": {"C5H6N2O": 1, "H2O": 1}, "dimensions_of_bonding": 0, "is_polar": false, "nearest_neighbours_Å": {"H–O": 0.98, "H–N": 1.04, "C–H": 1.08, "C–O": 1.26, "C–N": 1.31}, "neighbours": {"C1": "3 H at 1.09 Å and 1 C at 1.49 Å", "C2 and C3": "1 H at 1.08 to 1.09 Å and 2 C at 1.36 to 1.43 Å (C–C–C 119 to 120°)", "C4": "1 O at 1.26 Å, 1 N at 1.36 Å and 1 C at 1.43 Å", "C5": "1 N at 1.31 Å and 2 C at 1.42 and 1.49 Å", "H1": "1 N at 1.04 Å, facing 1 O at 1.68 Å (N–H···O 169°)", "H2, H4, H6 and H7": "1 C at 1.08 to 1.09 Å", "H3": "1 O at 0.98 Å, facing 1 O at 1.75 Å (O–H···O 164°)", "H5": "1 O at 0.98 Å, facing 1 O at 1.71 Å (O–H···O 177°)", "O1": "1 C at 1.26 Å", "O2": "2 H at 0.98 Å (108° apart)", "N1": "1 C at 1.31 Å and 1 N at 1.33 Å (C–N–N 118°)", "N2": "1 H at 1.04 Å, 1 N at 1.33 Å and 1 C at 1.36 Å (N–N–C 127°)"}, "lowest_mixture_of_other_formulas": [{"formula": "NH3·H2O", "space_group": "Pbca", "share_of_atoms": 0.412, "formation_energy_eV_per_atom": -0.675}, {"formula": "NH4CH2O2N", "space_group": "Ibam", "share_of_atoms": 0.324, "formation_energy_eV_per_atom": -0.731, "structure_is_from": "the Materials Project"}, {"formula": "C", "share_of_atoms": 0.265}], "energy_above_that_mixture_meV_per_atom": 191}, "measured": ["Measured at 150 K: a = 6.325 Å, b = 6.322 Å and c = 15.597 Å (Blake and McNab, Acta Crystallographica C, 1996; COD 2005448). The relaxed volume is 6.3% smaller. In the measured cell, the relaxed fractional coordinates put every atom but H within 0.06 Å of its measured place, and every H within 0.28 Å. A measured place of H is often rough, above all where it was found with X-rays, which hardly see H and put it too near the atom that it is bonded to.", "Measured: volume 9.17 Å³/atom (150 K, diffraction)."], "structure": {"cell": {"a": 6.287, "b": 6.033, "c": 15.403}, "sites": [["C", "4c", 0.0526, 0.25, 0.173], ["C", "4c", 0.0975, 0.25, 0.4873], ["C", "4c", 0.2051, 0.25, 0.4107], ["C", "4c", 0.2158, 0.25, 0.5666], ["C", "4c", 0.4311, 0.25, 0.4101], ["H", "4c", 0.0278, 0.25, 0.8882], ["H", "4c", 0.1212, 0.25, 0.3493], ["H", "4c", 0.2196, 0.25, 0.7502], ["H", "4c", 0.2231, 0.25, 0.1606], ["H", "4c", 0.3729, 0.25, 0.832], ["H", "4c", 0.4251, 0.25, 0.0092], ["H", "8d", 0.0115, 0.1032, 0.2112], ["O", "4c", 0.1366, 0.25, 0.6415], ["O", "4c", 0.2234, 0.25, 0.8136], ["N", "4c", 0.04, 0.25, 0.0173], ["N", "4c", 0.4311, 0.25, 0.557]], "relaxed_in": "r²SCAN+rVV10", "before_relaxation": {"source": "a measured one from the Crystallography Open Database", "space_group": "Pnma", "cell": {"a": 6.325, "b": 6.322, "c": 15.597}, "sites": [["C", "4c", 0.0506, 0.25, 0.1704], ["C", "4c", 0.1019, 0.25, 0.4894], ["C", "4c", 0.2059, 0.25, 0.4144], ["C", "4c", 0.2206, 0.25, 0.5679], ["C", "4c", 0.4325, 0.25, 0.4126], ["H", "4c", 0.0272, 0.25, 0.8953], ["H", "4c", 0.1393, 0.25, 0.3653], ["H", "4c", 0.2156, 0.25, 0.7556], ["H", "4c", 0.2171, 0.25, 0.1606], ["H", "4c", 0.3441, 0.25, 0.8272], ["H", "4c", 0.4413, 0.25, 0.0085], ["H", "8d", 0.02, 0.1223, 0.2033], ["O", "4c", 0.1431, 0.25, 0.6414], ["O", "4c", 0.2277, 0.25, 0.8132], ["N", "4c", 0.0427, 0.25, 0.017], ["N", "4c", 0.4348, 0.25, 0.558]]}}, "notes_on_the_results": {"notes": ["DFT reaches this structure both by itself and after a learned potential has taken the relaxation's first steps. No distortion of lower symmetry was looked for, except any that an order of spins or orbitals brings, so the crystal may be unstable against one.", "Its volume ends 6% smaller than in the measured structure from which it began. The calculation leaves out thermal and zero-point expansion.", "The strongest bonds, judged by their lengths, form separate C₅H₆ON₂ and H₂O groups, and the shortest contact between those is H–O at 1.68 Å. Between atoms other than H it is O–O at 2.69 Å.", "Another structure of this formula, a measured one (COD 2005447) in space group P2_1/c, made of separate C₅H₆ON₂ and H₂O groups whose atoms are bonded differently, is level with the crystal, and has nearly the same volume.", "The relaxed crystal is itself among the listed phases, and the Materials Project or the COD lists a sample in its space group.", "No moments survive from a start with parallel spins.", "The band gap is indirect, from a point near k = (0.46, 0, 0) to a point near k = (0, 0.2, 0). The least direct gap lies at a point near k = (0.4, 0, 0). Here k is in the reciprocal axes of the conventional cell."]}, "run_times": {"relaxation_and_ground_state": ["The learned potential PET-MAD, first guess at the structure, which DFT may not use (68 atoms): 53 s on 4 vCPUs (AMD EPYC).", "r²SCAN+rVV10 single point, 2 runs (68 atoms, 18 k-points, spin-polarised): 10 to 12 s each on 16 vCPUs (AMD EPYC).", "r²SCAN+rVV10 relaxation, 4 runs (68 atoms): from 13 s (72 k-points, 2 steps) to 25 s (18 k-points, 12 steps) on 16 vCPUs (AMD EPYC), summing to 70 s.", "r²SCAN+rVV10 single point with band energies, 3 runs (68 atoms, 18 k-points): from 9 s (bands at 7 k-points) to 38 s (bands at 50 k-points) on 16 vCPUs, summing to 59 s.", "Together these used 44 vCPU-minutes."]}}